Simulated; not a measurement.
{"formula": "Fe5Te4", "space_group": "C2/m", "property": "band gap", "method": {"name": "HSE06, without phonons or spin–orbit coupling", "program": "dft", "known_error": "In our tests HSE06 left no gap in two magnets that are measured to have one of about 1 eV or more."}, "notes": ["The calculation keeps the crystal's symmetry, so it could miss a gap that needs orbitals or charges to order, or atoms to pair.", "The remaining notes are on the crystal's structure and ground state.", "r²SCAN can give a metal moments that are too large, or that the real one lacks, and can choose the wrong order.", "r²SCAN puts the magnetic metals Cr, Fe and Co too low in energy beside many of their compounds, so this crystal's energy above the hull may be too high."], "values": {"band_gap_eV": 0.0}, "structure": {"cell": {"a": 13.273, "b": 4.034, "c": 9.403, "beta": 133.79}, "sites": [["Fe", "2a", 0, 0, 0], ["Fe", "4i", 0.337, 0, 0.7409], ["Fe", "4i", 0.4136, 0, 0.0614], ["Te", "4i", 0.0718, 0, 0.3491], ["Te", "4i", 0.2739, 0, 0.1992]], "relaxed_in": "r²SCAN", "starting_structure": "a calculated one from the Alexandria database"}, "ground_state": {"method": "r²SCAN", "program": "dft", "energy_above_hull_meV_per_atom": 51, "band_gap_eV": 0.0, "band_gap_with_spin_orbit_eV": 0.0, "magnetic_order": "antiferromagnetic"}, "run_times": {"this_property": ["HSE06 single point with band energies, 2 runs (18 atoms, 48 k-points, bands at 10 k-points, spin-polarised): 93 s to 2.6 min each on 32 vCPUs.", "PBEsol+U single point, 3 runs (18 atoms, 8 k-points, spin-polarised): 17 to 20 s each on 4 vCPUs (AMD EPYC), summing to 57 s.", "PBEsol+U search for the lowest filling of the orbitals (18 atoms, 8 k-points, spin-polarised, light settings): 4.4 min on 4 vCPUs (AMD EPYC).", "PBEsol+U single point, 3 runs (18 atoms, 8 k-points, spin-polarised): 48 to 52 s each on 4 vCPUs (AMD EPYC), summing to 2.5 min.", "Together these used 2.7 vCPU-hours."]}}